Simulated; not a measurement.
{"formula": "C18H17Cl2NO5", "space_group": "P1", "property": "electric field gradients and quadrupole couplings", "method": {"name": "r²SCAN+rVV10", "program": "dft", "known_error": "In our tests on 74 crystals, 83 quadrupole couplings of various elements lay typically 10% from the measured ones, and within 25% four times in five, though small ones can be far off."}, "notes": ["The gradients are for atoms at rest. Vzz is the tensor's principal value of largest size. A coupling is the size of eQVzz/h, for the isotope's tabulated quadrupole moment Q (Stone, IAEA, INDC(NDS)-0833, 2021). A site's number counts its element's sites in the structure's order.", "Our tests had no ²H, and no ¹⁴N in a molecule. Where water or a CH₃, NH₃ or NH₄ group turns, a measured coupling is an average, and can be far smaller."], "caution": "Some of these results are doubtful; see the notes after them.", "structure": {"cell": {"a": 4.815, "b": 6.432, "c": 14.66, "alpha": 89.31, "beta": 79.65, "gamma": 75.73}, "sites": [["C", "1a", 0, 0, 0], ["C", "1a", -0.0122, 0.1116, 0.1639], ["C", "1a", 0.0248, 0.0445, 0.2613], ["C", "1a", 0.0568, 0.9256, 0.0942], ["C", "1a", 0.0792, 0.4474, 0.8429], ["C", "1a", 0.1075, 0.2634, 0.7904], ["C", "1a", 0.2723, 0.4163, 0.4505], ["C", "1a", 0.3039, 0.5528, 0.5187], ["C", "1a", 0.4079, 0.4302, 0.3593], ["C", "1a", 0.4725, 0.6995, 0.4961], ["C", "1a", 0.5757, 0.5778, 0.3364], ["C", "1a", 0.6103, 0.7132, 0.4048], ["C", "1a", 0.6943, 0.6377, 0.7643], ["C", "1a", 0.7192, 0.4544, 0.712], ["C", "1a", 0.7938, 0.8712, 0.3834], ["C", "1a", 0.8334, 0.8362, 0.8841], ["C", "1a", 0.8713, 0.6344, 0.8302], ["C", "1a", 0.9245, 0.2699, 0.7268], ["H", "1a", -0.0343, 0.1882, 0.3071], ["H", "1a", 0.0076, 0.8071, 0.4028], ["H", "1a", 0.1602, 0.0842, 0.9671], ["H", "1a", 0.1376, 0.3036, 0.4679], ["H", "1a", 0.2186, 0.446, 0.8933], ["H", "1a", 0.2508, 0.958, 0.2632], ["H", "1a", 0.1908, 0.55, 0.5895], ["H", "1a", 0.2676, 0.1178, 0.7994], ["H", "1a", 0.382, 0.3265, 0.3053], ["H", "1a", 0.4962, 0.8058, 0.5495], ["H", "1a", 0.5371, 0.7842, 0.7542], ["H", "1a", 0.5843, 0.4525, 0.6607], ["H", "1a", 0.6792, 0.5893, 0.2651], ["H", "1a", 0.6907, 1.0216, 0.424], ["H", "1a", 0.7601, 0.1958, 0.1652], ["H", "1a", 0.7807, 0.105, 0.0069], ["H", "1a", 0.9204, 0.8188, 0.1218], ["O", "1a", 0.0226, 0.8154, 0.9423], ["O", "1a", 0.1276, 0.9112, 0.6886], ["O", "1a", 0.6532, 1.0012, 0.8758], ["O", "1a", 0.8304, 0.9127, 0.2871], ["O", "1a", 0.7703, 0.0759, 0.6227], ["N", "1a", -0.0574, 0.0722, 0.6753], ["Cl", "1a", 0.194, 0.3066, 0.1273], ["Cl", "1a", 0.4263, 0.7639, 0.0854]], "relaxed_in": "r²SCAN+rVV10", "starting_structure": "a measured one from the Crystallography Open Database"}, "values": {"sites": {"C1": {"Vzz_1e21_V_per_m2": 4.67, "asymmetry": 0.35}, "C2": {"Vzz_1e21_V_per_m2": 4.37, "asymmetry": 0.25}, "C3": {"Vzz_1e21_V_per_m2": 3.46, "asymmetry": 0.51}, "C4": {"Vzz_1e21_V_per_m2": 4.53, "asymmetry": 0.25}, "C5": {"Vzz_1e21_V_per_m2": 3.3, "asymmetry": 0.11}, "C6": {"Vzz_1e21_V_per_m2": 3.35, "asymmetry": 0.27}, "C7": {"Vzz_1e21_V_per_m2": 2.77, "asymmetry": 0.21}, "C8": {"Vzz_1e21_V_per_m2": 3.04, "asymmetry": 0.12}, "C9": {"Vzz_1e21_V_per_m2": 2.93, "asymmetry": 0.15}, "C10": {"Vzz_1e21_V_per_m2": 2.83, "asymmetry": 0.09}, "C11": {"Vzz_1e21_V_per_m2": 2.79, "asymmetry": 0.06}, "C12": {"Vzz_1e21_V_per_m2": 2.88, "asymmetry": 0.38}, "C13": {"Vzz_1e21_V_per_m2": 3.46, "asymmetry": 0.15}, "C14": {"Vzz_1e21_V_per_m2": 3.31, "asymmetry": 0.26}, "C15": {"Vzz_1e21_V_per_m2": 3.99, "asymmetry": 0.23}, "C16": {"Vzz_1e21_V_per_m2": -3.43, "asymmetry": 0.9}, "C17": {"Vzz_1e21_V_per_m2": 2.56, "asymmetry": 0.62}, "C18": {"Vzz_1e21_V_per_m2": -3.25, "asymmetry": 0.52}, "H1": {"Vzz_1e21_V_per_m2": 2.57, "asymmetry": 0.07, "isotope": "2H", "quadrupole_coupling_size_MHz": 0.178, "highest_NQR_line_MHz": 0.136}, "H2": {"Vzz_1e21_V_per_m2": 2.6, "asymmetry": 0.08, "isotope": "2H", "quadrupole_coupling_size_MHz": 0.179, "highest_NQR_line_MHz": 0.138}, "H3": {"Vzz_1e21_V_per_m2": 2.66, "asymmetry": 0.07, "isotope": "2H", "quadrupole_coupling_size_MHz": 0.184, "highest_NQR_line_MHz": 0.141}, "H4": {"Vzz_1e21_V_per_m2": 2.87, "asymmetry": 0.07, "isotope": "2H", "quadrupole_coupling_size_MHz": 0.199, "highest_NQR_line_MHz": 0.152}, "H5": {"Vzz_1e21_V_per_m2": 2.85, "asymmetry": 0.04, "isotope": "2H", "quadrupole_coupling_size_MHz": 0.197, "highest_NQR_line_MHz": 0.15}, "H6": {"Vzz_1e21_V_per_m2": 2.54, "asymmetry": 0.06, "isotope": "2H", "quadrupole_coupling_size_MHz": 0.176, "highest_NQR_line_MHz": 0.134}, "H7": {"Vzz_1e21_V_per_m2": 2.89, "asymmetry": 0.05, "isotope": "2H", "quadrupole_coupling_size_MHz": 0.2, "highest_NQR_line_MHz": 0.152}, "H8": {"Vzz_1e21_V_per_m2": 2.82, "asymmetry": 0.03, "isotope": "2H", "quadrupole_coupling_size_MHz": 0.195, "highest_NQR_line_MHz": 0.148}, "H9": {"Vzz_1e21_V_per_m2": 2.89, "asymmetry": 0.07, "isotope": "2H", "quadrupole_coupling_size_MHz": 0.2, "highest_NQR_line_MHz": 0.153}, "H10": {"Vzz_1e21_V_per_m2": 2.83, "asymmetry": 0.06, "isotope": "2H", "quadrupole_coupling_size_MHz": 0.196, "highest_NQR_line_MHz": 0.15}, "H11": {"Vzz_1e21_V_per_m2": 2.84, "asymmetry": 0.04, "isotope": "2H", "quadrupole_coupling_size_MHz": 0.196, "highest_NQR_line_MHz": 0.149}, "H12": {"Vzz_1e21_V_per_m2": 2.86, "asymmetry": 0.04, "isotope": "2H", "quadrupole_coupling_size_MHz": 0.197, "highest_NQR_line_MHz": 0.15}, "H13": {"Vzz_1e21_V_per_m2": 2.88, "asymmetry": 0.06, "isotope": "2H", "quadrupole_coupling_size_MHz": 0.199, "highest_NQR_line_MHz": 0.152}, "H14": {"Vzz_1e21_V_per_m2": 2.57, "asymmetry": 0.08, "isotope": "2H", "quadrupole_coupling_size_MHz": 0.178, "highest_NQR_line_MHz": 0.137}, "H15": {"Vzz_1e21_V_per_m2": 2.61, "asymmetry": 0.02, "isotope": "2H", "quadrupole_coupling_size_MHz": 0.18, "highest_NQR_line_MHz": 0.136}, "H16": {"Vzz_1e21_V_per_m2": 2.61, "asymmetry": 0.08, "isotope": "2H", "quadrupole_coupling_size_MHz": 0.181, "highest_NQR_line_MHz": 0.139}, "H17": {"Vzz_1e21_V_per_m2": 2.65, "asymmetry": 0.04, "isotope": "2H", "quadrupole_coupling_size_MHz": 0.183, "highest_NQR_line_MHz": 0.139}, "O1": {"Vzz_1e21_V_per_m2": 15.8, "asymmetry": 0.35, "isotope": "17O", "quadrupole_coupling_size_MHz": 9.77, "highest_NQR_line_MHz": 2.86}, "O2": {"Vzz_1e21_V_per_m2": -22.2, "asymmetry": 0.66, "isotope": "17O", "quadrupole_coupling_size_MHz": 13.7, "highest_NQR_line_MHz": 3.85}, "O3": {"Vzz_1e21_V_per_m2": -14.5, "asymmetry": 0.06, "isotope": "17O", "quadrupole_coupling_size_MHz": 8.96, "highest_NQR_line_MHz": 2.69}, "O4": {"Vzz_1e21_V_per_m2": -19.1, "asymmetry": 0.89, "isotope": "17O", "quadrupole_coupling_size_MHz": 11.9, "highest_NQR_line_MHz": 3.19}, "O5": {"Vzz_1e21_V_per_m2": -22.7, "asymmetry": 0.61, "isotope": "17O", "quadrupole_coupling_size_MHz": 14.1, "highest_NQR_line_MHz": 3.97}, "N": {"Vzz_1e21_V_per_m2": -2.45, "asymmetry": 0.06, "isotope": "14N", "quadrupole_coupling_size_MHz": 1.21, "highest_NQR_line_MHz": 0.925}, "Cl1": {"Vzz_1e21_V_per_m2": 34.7, "asymmetry": 0.02, "Vzz_axis": "towards a neighbouring C", "isotope": "35Cl", "quadrupole_coupling_size_MHz": 68.6, "highest_NQR_line_MHz": 34.3}, "Cl2": {"Vzz_1e21_V_per_m2": 34.6, "asymmetry": 0.03, "Vzz_axis": "towards a neighbouring C", "isotope": "35Cl", "quadrupole_coupling_size_MHz": 68.4, "highest_NQR_line_MHz": 34.2}}}, "ground_state": {"method": "r²SCAN+rVV10", "program": "dft", "energy_above_hull_meV_per_atom": 326, "magnetic_order": "none"}, "notes_on_the_results": {"notes": ["By Löwdin's projections, Cl1's p orbital along the axis of Vzz holds 1.29 electrons, and the two across it 1.96 each on average; Cl2's p orbital along the axis of Vzz holds 1.31 electrons, and the two across it 1.96 each on average. These counts move charge from anions to cations, so they compare only between sites with like neighbours, and to about 0.03 electron. In our tests such counts followed large changes of a gradient, but not always those of about 10%.", "Where the asymmetry is near 1, Vzz's sign and axis say little.", "The remaining notes are on the crystal's structure and ground state.", "The crystal's relaxation moved far from the starting structure.", "Its volume ends 8% smaller than in the measured structure from which it began. The calculation leaves out thermal and zero-point expansion.", "In our tests on crystals of molecules, so narrow a gap in r²SCAN+rVV10 was typically 25 to 40% narrower than HSE06's, which may itself be too narrow."]}, "run_times": {"this_property": ["r²SCAN+rVV10 single point with electric field gradients (43 atoms, 96 k-points): 35 s on 16 vCPUs (AMD EPYC).", "r²SCAN+rVV10 single point (43 atoms, 96 k-points): 51 s on 16 vCPUs (AMD EPYC).", "Together these used 23 vCPU-minutes."]}}